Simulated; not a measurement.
{"formula": "TiCrAs", "space_group": "P-62m", "property": "optical response and colour of a metal", "method": {"name": "r²SCAN", "program": "dft", "known_error": "In our tests on 21 metals, its reflectance near 633 nm missed the measured one by 4 percentage points in the median, but by 19 to 28 in copper, TiN and AuAl₂, and in an earlier test by 38 in VN."}, "notes": ["The spectrum is that of independent particles, without local fields or spin–orbit coupling. The free electrons' damping isn't calculated, but taken as 0.1 eV. The transitions between bands are smeared by 0.1 eV, and their lifetimes, which would smooth peaks and dips, are left out.", "A reflectance is a flat surface's at normal incidence, and the colour is that of its mirror reflection in daylight. They and ε are means over polarisations. The film is free-standing and has that mean ε, and the sunlight is AM1.5G. The sphere is far smaller than the wavelength, and a value for a range is a mean over photon energy.", "These are the figures of the magnetic order that is given, and can change much with that order. The plasma energy and colour can be far off if the moments are false.", "The lowest plasmon is taken as the first energy at which ε₁ rises through zero with an ε₂ under 2, or under 5 if that zero is sharp. The strongest peak of energy loss can lie far higher. Over 8 eV ε₁ often grazes zero, so the plasmon can be many eV wide, and another zero could have counted. Its energy hasn't been tested against measurement.", "The remaining notes are on the crystal's structure and ground state.", "r²SCAN puts the magnetic metals Cr, Fe and Co too low in energy beside many of their compounds, so one that has been made can seem unstable, most of all where that element is among its competing phases.", "r²SCAN can give a metal moments that are too large, or that the real one lacks, and can choose the wrong order.", "r²SCAN's large moments on Cr made several metals' volumes over 5% too large in our tests."], "values": {"unscreened_plasma_energy_of_free_electrons_eV": 2.0, "least_unscreened_plasma_energy_over_polarisations_eV": 1.64, "polarisation_of_plasmon_and_onset": "along c", "lowest_plasmon_eV": 20.65, "interband_onset_eV": null, "reflectance_percent": {"450 nm": 52, "550 nm": 54, "633 nm": 55, "650 nm": 55}, "permittivity_at_633_nm": {"ε1": 5.5, "ε2": 27}, "interband_ε2": {"0.5 eV": 39, "0.75 eV": 34, "1 eV": 29, "1.25 eV": 25, "1.5 eV": 24, "2 eV": 26, "3 eV": 14, "5 eV": 10}, "colour_CIELAB": {"L*": 78, "a*": 1, "b*": 1, "C*": 2}, "sunlight_absorbed_by_an_opaque_piece_percent": 46, "daylight_through_a_10_nm_film_percent": 20, "width_of_hyperbolic_range_eV": 0.0, "absorption_of_a_small_sphere_in_water_um2_per_um3": {"400 to 700 nm": 13, "700 to 1350 nm": 4.2}, "mean_interband_ε2_from_800_to_2500_nm": 30}, "structure": {"cell": {"a": 6.491, "c": 3.683}, "sites": [["Ti", "3f", 0.415, 0, 0], ["Cr", "3g", 0.7517, 0, 0.5], ["As", "1a", 0, 0, 0], ["As", "2d", "1/3", "2/3", 0.5]], "relaxed_in": "r²SCAN", "starting_structure": "a calculated one from the Materials Project"}, "ground_state": {"method": "r²SCAN", "program": "dft", "energy_above_hull_meV_per_atom": 82, "magnetic_order": "ferrimagnetic"}, "notes_on_the_results": {"notes": ["The free electrons' plasma energy is 2.00 eV (1.6 across c and 2.6 along c). The plasmon is given for light polarised along c, where the crystal conducts best. That polarisation's ε₁ first rises through zero at 0.54 eV, but with an ε₂ of 48 that is too damped to count as a plasmon. The lowest zero that is sharp, or has little loss, is the plasmon at 20.65 eV.", "Up to 8 eV, the mean ε₂ of the transitions between bands has a local peak of 13 at 5.2 eV. For light polarised along c, the ε₂ of the transitions between bands is already over 1 at 0.3 eV, the lowest energy that is looked at, so no onset is given. A clear window, in which it stays under 1 just above the plasmon, is looked for only where the plasmon lies under 5 eV.", "At 633 nm, depending on the polarisation, it reflects 58% across c and 51% along c, a contrast of 6 points by the unrounded values.", "Between 0.5 and 5 eV, a small sphere of it in water absorbs with its most prominent peak at 3.95 eV, where its cross-section for each volume is 40 μm² per μm³ and ε is 0.80 + 7.7i for the polarisation that absorbs most. The sphere's plasmon needs ε₁ near −3.5 and a small ε₂.", "From 6.40 eV to 7.08 eV, ε₁ is negative for one polarisation and positive for another, and that is the widest of several such stretches. But to count as hyperbolic it has to be larger in size than ε₂ in both, and no such range is 0.05 eV wide. Within that stretch it comes nearest at 6.72 eV, where ε is 0.76 + 7.4i across c and −2.0 + 6.6i along c."]}, "run_times": {"this_property": ["r²SCAN single point with independent-particle optics (9 atoms, 896 k-points, 72 empty bands, spin-polarised): 53 min on 4 vCPUs (AMD EPYC)."]}}